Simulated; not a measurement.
{"film": "amorphous In–Ga oxide (In:Ga = 1:2)", "defect": "an added O₂ molecule", "method": "Plane-wave PAW DFT in our DFT code, at the one k-point (¼, ¼, ¼) and at the film's own fixed lattice. r²SCAN found the structures, with the middle of a smooth cutoff at 330 eV in the searches and then at 540 eV. HSE06, DD-PBE0 and HISS are single points at those structures, at 510 eV. DD-PBE0 has 1/ε∞ = 0.284 of exact exchange, by the film's calculated ε∞, and HISS is a double range-separated hybrid. An even number of electrons was relaxed without spin, and then tested for a lower magnetic state in r²SCAN, but not in the hybrids. \"HSE06, relaxed\" is no single point, but has each structure converged again in HSE06. At each charge DFT relaxed starting structures about the site. Where a first round of those gave a form of the wanted sort, with an even number of electrons, a learned potential proposed more. The lowest form of that sort was taken, which needn't be the lowest in the cell. Where hops were searched, it then settled, step by step, into any lower minimum that it reaches with its charge kept, either over less than 0.2 eV or, if that minimum is no hop away, by a way no higher than its lowest hop. The film wasn't annealed about it. The two added O stay bonded: as a molecule at 0, a superoxide at −1 and a peroxide at −2. Unlike other even forms, the molecule was relaxed with spin, as a triplet, and has to keep at least 1.4 of its spin of 2 on its own atoms. Two separate added O may lie lower, and so may the charge −4, as two oxide ions. The first starts lay within about 3.5 Å of the chosen O, and were followed wherever they relaxed to. No dispersion correction was added, which would lower a molecule's energy in the film. Its turning and rattling are treated as harmonic vibrations, which is crude in a wide void. A formation energy has the Fermi level at the same method's conduction edge, counts O from ½O₂ at rest, and has Kumagai and Oba's correction for a charge's images. A level (q/q′) is the Fermi level at which those charges' lowest forms tie. Unless they say otherwise, levels are counted from the same method's conduction edge in the perfect cell, with its atoms at rest, so a positive one is in the band. The valence edge is that cell's highest filled level, and a level under it means that the holes would rather be in the band. Two charges' forms may lie at different places, and what is calculated from both then includes the energy of that move. A site that has no such form, as one that traps nothing, has no value. Two sites that lead to one form count once. Each quantity is over the sites that have it in all the methods shown, if there are at least four, and a method that lacks over a fifth of its sites isn't shown. Any groups are by the metals about the defect's anion, or for a level or a filling about the O that was taken out.", "film's_making": "The film is modelled by 8 cubic, periodic and stoichiometric cells of 180 atoms, with no surface and no hydrogen of their own. A learned potential cooled each from a melt, at 10 K/ps from 1,900 to 700 K, at no pressure. r²SCAN relaxed the cells to zero pressure, though a cube keeps a shear stress of about 1 GPa, and aged them: it put a vacancy (neutral, and +2) or a proton at each O, or a hydride beside each metal atom, relaxed, undid that and relaxed again, and kept any form that was over 0.04 eV lower with no O–O or metal–metal bond. A wider search can still find lower ones. A sputtered or ALD film isn't made so, and its structure may differ.", "known_errors": {"levels": "At 30 sites of ten such defects in three compositions, r²SCAN's search was repeated with up to twice the starts and other random shakes. Of their 55 forms, 51 kept their energy within 0.05 eV. The other four differed by 0.3 to 0.5 eV (20 to 35% of r²SCAN's mean gap), two each way, so a search can miss a lower form. In cells four times as large, relaxed again in r²SCAN at the lower cutoff and with no new search, 55 formation energies moved by 0.13 eV, and 39 levels by 0.12 (root mean squares; both about 9% of that gap). Those of charged added O, of two holes and of two trapped electrons moved by up to 0.5. At the same structures, 16 r²SCAN levels differed in VASP by 0.04 eV, and 47 formation energies by 0.08 (root mean squares; 3 and 6% of that gap). From each method's conduction edge, 27 two-electron levels of added O, and of N, F or Cl in an O's place, lay on average 0.60 eV higher in r²SCAN than in the RPA with G₀W₀'s edge, and 0.42 higher in HSE06 (20 and 14% of G₀W₀'s gap). DD-PBE0's and HISS's differed from the RPA's by 2 and 4% of it (root mean squares)."}, "lab_check": {"levels": "No energy or level of this defect in an amorphous film was compared with a measurement, so those and their trends with composition are unchecked. We found no sound measured energy of a peroxide of In, Ga or Zn. In crystals, the enthalpies of making Li₂O₂, SrO₂ and BaO₂ from their metals' oxides and O₂ were compared with measured ones, at 298 K and with r²SCAN's harmonic modes. HSE06's were too high by 0.29 eV for each added O (a root mean square; 49% of their size), which misses our bar of 0.2 eV, DD-PBE0's by 49%, HISS's by 41% and r²SCAN's by 27%. HSE06's changes between metals were off by 17% of the measured changes, within our bar of 50%. HSE06's gap of amorphous InGaZnO₄ is 21% under measured ones, and DD-PBE0's and HISS's are 8 to 9% over."}, "density_g/cm³": 5.82, "sites": "8 in 8 cells, each an O that was chosen beside its cell's widest void", "of_which_had_their_hops_searched,_and_so_could_settle_lower": 8, "mean_gap_eV": {"r²SCAN": 1.85, "HSE06": 2.92, "DD-PBE0": 3.95, "HISS": 3.9, "HSE06, relaxed": 2.97}, "sites_with_a_form_from_r²SCAN's_search,_by_charge": {"0": 8, "−1": 8, "−2": 8}, "sites_with_both_even_charges,_by_the_stablest_at_the_conduction_edge": {"r²SCAN": {"−2": 8}, "HSE06": {"−2": 8}, "DD-PBE0": {"−2": 8}, "HISS": {"−2": 8}, "HSE06, relaxed": {"−2": 8}}, "the level (0/−2) from the conduction edge, in eV": {"sites": 8, "mean": {"r²SCAN": -0.6, "HSE06": -0.8, "DD-PBE0": -1.23, "HISS": -1.21, "HSE06, relaxed": -0.83}, "standard_deviation": {"r²SCAN": 0.21, "HSE06": 0.22, "DD-PBE0": 0.21, "HISS": 0.21, "HSE06, relaxed": 0.21}, "least": {"r²SCAN": -0.86, "HSE06": -1.06, "DD-PBE0": -1.48, "HISS": -1.44, "HSE06, relaxed": -1.08}, "most": {"r²SCAN": -0.31, "HSE06": -0.43, "DD-PBE0": -0.86, "HISS": -0.81, "HSE06, relaxed": -0.47}}, "the level (0/−1) from the conduction edge, in eV": {"sites": 8, "mean": {"r²SCAN": -0.76, "HSE06": -0.96, "DD-PBE0": -1.39, "HISS": -1.37, "HSE06, relaxed": -0.99}, "standard_deviation": {"r²SCAN": 0.32, "HSE06": 0.34, "DD-PBE0": 0.35, "HISS": 0.36, "HSE06, relaxed": 0.34}, "least": {"r²SCAN": -1.2, "HSE06": -1.48, "DD-PBE0": -1.92, "HISS": -1.93, "HSE06, relaxed": -1.5}, "most": {"r²SCAN": -0.31, "HSE06": -0.51, "DD-PBE0": -0.94, "HISS": -0.89, "HSE06, relaxed": -0.54}}, "the level (−1/−2) from the conduction edge, in eV": {"sites": 8, "mean": {"r²SCAN": -0.44, "HSE06": -0.63, "DD-PBE0": -1.07, "HISS": -1.06, "HSE06, relaxed": -0.67}, "standard_deviation": {"r²SCAN": 0.16, "HSE06": 0.18, "DD-PBE0": 0.18, "HISS": 0.24, "HSE06, relaxed": 0.18}, "least": {"r²SCAN": -0.72, "HSE06": -0.9, "DD-PBE0": -1.33, "HISS": -1.33, "HSE06, relaxed": -0.94}, "most": {"r²SCAN": -0.26, "HSE06": -0.36, "DD-PBE0": -0.77, "HISS": -0.65, "HSE06, relaxed": -0.4}}, "the correlation energy U, which is the second electron's level less the first's, in eV": {"sites": 8, "mean": {"r²SCAN": 0.31, "HSE06": 0.33, "DD-PBE0": 0.32, "HISS": 0.31, "HSE06, relaxed": 0.32}, "standard_deviation": {"r²SCAN": 0.28, "HSE06": 0.33, "DD-PBE0": 0.35, "HISS": 0.44, "HSE06, relaxed": 0.33}, "least": {"r²SCAN": 0.0, "HSE06": -0.01, "DD-PBE0": -0.1, "HISS": -0.37, "HSE06, relaxed": -0.01}, "most": {"r²SCAN": 0.78, "HSE06": 0.85, "DD-PBE0": 0.88, "HISS": 1.01, "HSE06, relaxed": 0.84}}, "the formation energy at charge 0, in eV": {"sites": 8, "mean": {"r²SCAN": 1.07, "HSE06": 1.53, "DD-PBE0": 1.49, "HISS": 1.41, "HSE06, relaxed": 1.51}, "standard_deviation": {"r²SCAN": 0.3, "HSE06": 0.34, "DD-PBE0": 0.34, "HISS": 0.36, "HSE06, relaxed": 0.34}, "least": {"r²SCAN": 0.59, "HSE06": 0.99, "DD-PBE0": 0.96, "HISS": 0.86, "HSE06, relaxed": 0.98}, "most": {"r²SCAN": 1.42, "HSE06": 1.95, "DD-PBE0": 1.92, "HISS": 1.86, "HSE06, relaxed": 1.92}}, "the formation energy at charge −1, in eV": {"sites": 8, "mean": {"r²SCAN": 0.31, "HSE06": 0.56, "DD-PBE0": 0.1, "HISS": 0.04, "HSE06, relaxed": 0.52}, "standard_deviation": {"r²SCAN": 0.22, "HSE06": 0.23, "DD-PBE0": 0.24, "HISS": 0.27, "HSE06, relaxed": 0.23}, "least": {"r²SCAN": 0.03, "HSE06": 0.21, "DD-PBE0": -0.26, "HISS": -0.37, "HSE06, relaxed": 0.19}, "most": {"r²SCAN": 0.65, "HSE06": 0.94, "DD-PBE0": 0.49, "HISS": 0.5, "HSE06, relaxed": 0.9}}, "the formation energy at charge −2, in eV": {"sites": 8, "mean": {"r²SCAN": -0.13, "HSE06": -0.07, "DD-PBE0": -0.97, "HISS": -1.02, "HSE06, relaxed": -0.15}, "standard_deviation": {"r²SCAN": 0.29, "HSE06": 0.31, "DD-PBE0": 0.33, "HISS": 0.39, "HSE06, relaxed": 0.31}, "least": {"r²SCAN": -0.69, "HSE06": -0.58, "DD-PBE0": -1.48, "HISS": -1.52, "HSE06, relaxed": -0.66}, "most": {"r²SCAN": 0.17, "HSE06": 0.33, "DD-PBE0": -0.54, "HISS": -0.52, "HSE06, relaxed": 0.25}}}